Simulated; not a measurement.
{"formula": "MnGeAs2", "space_group": "I-42d", "property": "the paramagnet's gap, local moments and mass enhancement, from its d electrons' repulsion", "method": {"name": "DFT+DMFT, starting from the crystal as relaxed in r²SCAN", "program": "w2dynamics 1.1.5; Quantum ESPRESSO 7.5; TRIQS 4.0.2", "settings": {"double_counting": "following", "bands": "pbesol", "kelvin": 600, "anion_u": true}, "run_in": "PBEsol+DMFT at 600 K", "by_quantity": ["band gap: PBEsol+DMFT at 600 K, paramagnetic"], "in_general": "Dynamical mean-field theory solves open d shells' density–density repulsion by quantum Monte Carlo, without magnetic order, spin–orbit coupling or correlations between atoms. It starts from DFT, with a fixed U lowering anions' p levels. U is from linear response (±0.5 eV), and J 70% of the atom's. Gaps are mostly within 1 eV of measurement (Fe₂O₃'s is nearly doubled), γ within about threefold. Some Mott insulators stay metallic. This calculation starts from PBEsol's bands. In our tests its gaps on r²SCAN's and PBEsol's bands differed by up to about 0.8 eV, either way. On r²SCAN's its γ was lower in 9 of 10 metals, typically by 15%, and so further below measurement in 8. On r²SCAN's bands over a third of the high-spin oxides of Mn, Fe and Co didn't settle, and so got no values. On PBEsol's, the fluoride MnF₂'s gap is 2 to 4 eV too narrow. Quantum ESPRESSO gives the bands and U. TRIQS gives the orbitals and lattice sums, and w2dynamics the Monte Carlo, which TRIQS repeats. Our own scripts run the loop, fit the self-energy, and derive gaps, masses and γ.", "caveats": ["A broad band may give none, though it holds many states. The gap is found from a self-energy that is continued from imaginary frequencies, so gaps that differ by under about 0.4 eV may differ only by noise.", "Hund's coupling, the double counting and the use of a U on anions were chosen here to suit measured gaps, masses and heat capacities, perhaps including this crystal's."]}, "notes": ["DFT+DMFT of the paramagnet at 600 K, by w2dynamics and TRIQS on Quantum ESPRESSO's PBEsol bands without spin. The p levels are lowered by a fixed U, from linear response in other compounds: 2 eV on As. The d shells have U from linear response and J at 70% of the free atom's: 5.7 and 0.76 eV for Mn."], "values": {"paramagnet's_state_by_DMFT_(insulator_semimetal_bad_metal_damped_metal_or_Fermi_liquid)": "insulator", "paramagnet's_gap_by_DMFT_in_eV": 0.6, "magnetic_ions'_share_of_the_states_at_the_poorer_edge_of_the_gap_by_DMFT_taken_as_0_if_there_is_no_gap_or_a_wide_band_sets_it_in_%": 17, "mass_enhancement_by_DMFT": null, "electronic_heat_capacity_coefficient_γ_by_DMFT_per_formula_unit_in_mJ/(mol_K²)": null, "paramagnet's_largest_lasting_local_moment_along_one_axis_by_DMFT_in_μB": 4.6, "largest_instantaneous_local_moment_along_one_axis_by_DMFT_in_μB": 4.69}, "structure": {"cell": {"a": 5.823, "c": 11.066}, "sites": [["Mn", "4a", 0, 0, 0], ["Ge", "4b", 0, 0, 0.5], ["As", "8d", 0.2619, 0.25, 0.125]], "relaxed_in": "r²SCAN", "starting_structure": "a calculated one from the Alexandria database"}, "notes_on_the_results": {"notes": ["The paramagnet is an insulator, with a gap of 0.6 eV, where the bands have none. In their nearest 0.5 eV, the main bodies of states are 18% Mn d on the filled side and 17% Mn d on the empty one. They begin 0.5 eV further apart than the gap's edges, so the few states that set it may be of another kind.", "Mn's d shell holds 5.12 electrons with its share of the bonds (5.90 in the bands), and that number fluctuates by ±0.51. Electrons in each orbital, lowest level first (x lies along a, and z at right angles to a and b): e (dz²) 0.99; e (dx²−y²) 1.00; t₂ (dxz and dyz) 1.04 × 2; t₂ (dxy) 1.05.", "Mn's moment is 4.69 μB at any instant, as a root mean square along one axis, and 4.65 μB of that lasts rather than being screened. Its d states peak at about −2.8 and +2.5 eV from the middle of the gap. Peaks that lie over 1 eV away are rough, and may merge. A broad band may give none, though it holds many states. The gap is found from a self-energy that is continued from imaginary frequencies, so gaps that differ by under about 0.4 eV may differ only by noise."], "on_the_method": {"caveats": ["In their nearest 0.5 eV, the main bodies of states are 18% Mn d on the filled side and 17% Mn d on the empty one. They begin 0.5 eV further apart than the gap's edges, so the few states that set it may be of another kind."]}}, "run_times": {"this_calculation": ["Quantum ESPRESSO, DFPT@PBEsol linear-response Hubbard U with its ground state (8 atoms, 1 perturbed atom, coarse k- and q-meshes): 23 min on 16 vCPUs (AMD EPYC)."]}}